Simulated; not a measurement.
{"formula": "AgScS2", "space_group": "P-3m1", "property": "point defect", "of": {"defect": "P on S's site"}, "method": {"name": "r²SCAN supercell at one k-point, searched from several starting structures in PBEsol, corrected for its size, and set against HSE06's band edges", "program": "VASP 6.6.1, with our DFT code for the band edges and the permittivity, and pydefect 0.10.1 for the correction", "known_error": "Twenty-four acceptors' levels were 0.26 eV from measured ones on average, and mostly too deep; formation energies were 0.5 eV off for Schottky and Frenkel pairs, nearly all in halides, and a like calculation of neutral oxygen vacancies was 0.8 eV off."}, "notes": ["Charges from +3 to −1 were calculated, in a supercell of 48 atoms whose images lie 9.8 Å apart. There, at one mean-value k-point, away from Γ, VASP relaxed 18 defect structures with PBEsol, and then, with r²SCAN, the best at each charge that the defect held. A relaxation stops, often at its first step in the second functional, once it is predicted to gain under 4 meV more in the first or 8 meV in the second, and that gain is counted. One that runs out of steps may have up to 50 meV left. The size correction (after Kumagai and Oba) uses a static permittivity of 15 to 30 by axis.", "The remaining notes are on the crystal's structure and ground state.", "r²SCAN puts Cu's and Ag's filled d levels too high, so such a compound's gap is typically 0.6 to 1.1 eV too narrow, and can close."], "caution": "Some of these results are doubtful; see the notes after them.", "structure": {"cell": {"a": 3.718, "c": 6.434}, "sites": [["Ag", "1a", 0, 0, 0], ["Sc", "1b", 0, 0, 0.5], ["S", "2d", "1/3", "2/3", 0.2739]], "relaxed_in": "r²SCAN", "starting_structure": "a calculated one from the Open Quantum Materials Database"}, "values": {"host_band_gap_eV": 1.94, "stable_charges": [2, 1, 0, -1], "transition_levels": [{"charges": "+2/+1", "above_valence_band_eV": null, "below_conduction_band_eV": null}, {"charges": "+1/0", "above_valence_band_eV": null, "below_conduction_band_eV": null}, {"charges": "0/-1", "above_valence_band_eV": 0.5, "below_conduction_band_eV": 1.44}], "formation_energy_with_fermi_level_at_valence_band_top_eV": {"+2": null, "+1": null, "0": 2.62, "-1": 3.12}, "formation_energy_with_fermi_level_in_mid_gap_eV": 2.15, "growth_for_these_energies": {"favours_the_defect": "most", "chemical_potentials_from_elements_at_0_K_eV": {"P": -0.61, "S": -0.41}, "in_equilibrium_with": ["elemental Ag", "solid Sc₂S₃ from the Materials Project", "solid Ag₇PS₆ from the Materials Project"]}, "unpaired_electrons": {"+2": 3, "+1": 2, "0": 1, "-1": 0}}, "ground_state": {"method": "r²SCAN", "program": "our DFT code", "energy_above_hull_meV_per_atom": 0, "magnetic_order": "none"}, "notes_on_the_results": {"notes": ["Aligned by the mean electrostatic potential, HSE06's valence-band top lies 0.39 eV below r²SCAN's, and its conduction-band bottom 0.26 eV above r²SCAN's, whose gap is 1.29 eV with the supercell's settings. Unless it is said below, a deep level stays put while those edges move, so its depth changes by that edge's shift.", "At a charge of −1, it has 3 Ag at 2.54 Å and 3 Sc at 2.59 Å, where S had 3 Sc at 2.59 Å and 3 Ag at 2.78 Å. At a charge of 0, with one unpaired electron and 31% of the atoms' spin on one P and one Ag, it has 3 Ag at 2.54 Å and 3 Sc at 2.64 Å, where S had 3 Sc at 2.59 Å and 3 Ag at 2.78 Å. At a charge of +1, with two unpaired electrons and 32% of the atoms' spin on one P and one Ag, it has 3 Ag at 2.50 to 2.53 Å and 3 Sc at 2.71 to 2.76 Å, where S had 3 Sc at 2.59 Å and 3 Ag at 2.78 Å. At a charge of +2, with three unpaired electrons, it has 3 Ag at 2.52 Å and 3 Sc at 2.86 to 2.89 Å, where S had 3 Sc at 2.59 Å and 3 Ag at 2.78 Å, and lies 0.3 Å off the site.", "The following capture's numbers are only for information, and aren't settled, since its level may in truth be shallow. At a charge of 0 the defect can capture an electron from the conduction-band bottom, which frees 1.44 eV. The atoms then move, by 2.2 amu^½ Å in mass-weighted distance, and give 0.20 eV to phonons, so the emission peaks at 1.24 eV. Of that relaxation, 0.12 eV is the correction for the cell's size, mostly for the ions' polarisation beyond it. The motion and its forces are only those within the cell. They relax too little within the cell for the phonons' energy to be told from noise, but by a classical estimate the band is 0.24 eV wide at half its height at 300 K. As it came, that energy is 32 meV, for a Huang–Rhys factor of 6.2, which is only for information. The two states' parabolas cross 1.9 eV up, which is the classical barrier to capture without light. Any error in HSE06's gap passes into these energies.", "These numbers aren't settled, and are only for information. With the Fermi level at the valence-band top, the formation energy came out at 3.14 eV at a charge of +3, 2.26 eV at +2 and 2.35 eV at +1. Counted from the valence-band top, the runs put the level (+2/+1) at 0.09 eV and the level (+1/0) at 0.27 eV.", "The energy at a charge of +2 and +1 and the levels beside it aren't settled, since they turn on whether one of its orbitals shifts with a band edge from r²SCAN to HSE06. The depth of the level (0/−1) is nearly all the valence-band top's move to HSE06's and the size correction, so it may in truth be shallow. Each charge's spin was chosen at a k-point that splits degenerate levels, and in PBEsol unless another came close there, so a higher one may be the true one. Only the nearest neighbours are listed, so longer bonds may be left out.", "Another form of this crystal is 4 meV per atom lower, so this one may be unstable to a distortion that this supercell can't hold."]}, "run_times": {"this_property": ["Our DFT code, r²SCAN single point (4 atoms, 144 k-points): 7 s on 4 vCPUs (Intel Xeon).", "Our DFT code, HSE06 single point with band energies (4 atoms, 243 k-points, bands at 3 k-points): 30 s on 16 vCPUs (Intel Xeon).", "Our DFT code, r²SCAN single point with band energies (4 atoms, 288 k-points, bands at 4 k-points): 8 s on 4 vCPUs (Intel Xeon).", "Our DFT code, r²SCAN DFPT Γ-point phonons, permittivity and Born charges with their ground state (4 atoms, 243 k-points, further k-points of its own for the field's response): 41 s on 4 vCPUs (AMD EPYC).", "Our DFT code, r²SCAN DFPT Γ-point phonons with their ground state (4 atoms, 972 k-points): 13 s on 16 vCPUs (AMD EPYC).", "pydefect, finite-size charge corrections, 23 runs: 2 to 3 s each on 4 vCPUs (AMD EPYC), summing to 50 s.", "Its runs, timed or not, include those on the perfect crystal, and any on an element, but not those behind its hull of competing phases."]}}